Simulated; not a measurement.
{"formula": "Ba2TiSnO6", "space_group": "Fm-3m", "property": "point defect", "of": {"defect": "K on Ba's site"}, "method": {"name": "r²SCAN supercell at one k-point, searched from several starting structures in PBEsol, corrected for its size, and set against HSE06's band edges", "program": "VASP 6.6.1, with our DFT code for the band edges and the permittivity, and pydefect 0.10.1 for the correction", "known_error": "Twenty-four acceptors' levels were 0.26 eV from measured ones on average, and mostly too deep, and localised holes were up to 0.8 eV too deep; formation energies were 0.5 eV off for Schottky and Frenkel pairs, nearly all in halides, and a like calculation of neutral oxygen vacancies was 0.8 eV off."}, "notes": ["Charges from +1 to −1 were calculated, in a supercell of 60 atoms whose images lie 9.9 Å apart. There, at one mean-value k-point, away from Γ, VASP relaxed nine defect structures with PBEsol, and then, with r²SCAN, the best at each charge that the defect held. A relaxation stops, often at its first step in the second functional, once it is predicted to gain under 4 meV more in the first or 8 meV in the second, and that gain is counted. One that runs out of steps may have up to 50 meV left. The size correction (after Kumagai and Oba) uses a static permittivity of 30.", "Only the nearest neighbours are listed, so longer bonds may be left out. In such a compound of Ti, HSE06's gap may be too wide as well as too narrow, and the levels' depths err with it. The edges' error also passes into the formation energies of charged states, and of those with a shallow or localised carrier.", "The remaining notes are on the crystal's structure and ground state.", "In a wide-gap oxide of Ti, V, Nb, Ta, Mo or W, the gap in r²SCAN is typically 0 to 15% below the measured edge of absorption, by our tests."], "caution": "Some of these results are doubtful; see the notes after them.", "values": {"host_band_gap_eV": 4.48, "stable_charges": [0, -1], "further_charges_may_be_stable": true, "transition_levels": [{"charges": "0/-1", "above_valence_band_eV": 0.46, "below_conduction_band_eV": 4.02, "kind": "hole localised at the defect"}], "formation_energy_with_fermi_level_at_valence_band_top_eV": {"+1": 1.67, "0": 1.67, "-1": 2.13}, "formation_energy_with_fermi_level_in_mid_gap_eV": -0.11, "growth_for_these_energies": {"favours_the_defect": "most", "chemical_potentials_from_elements_at_0_K_eV": {"K": -2.22, "Ba": -5.54}, "in_equilibrium_with": ["O₂ gas at 1000 K and 1 bar", "solid BaTiO₃ from the Materials Project", "solid K₂Sn₃O₇ from the Materials Project", "solid K₂TiO₃ from the Materials Project"]}, "unpaired_electrons": {"0": 1, "-1": 0}, "capture_of_a_carrier": {"charge_before": 0, "captures": "electron", "zero_phonon_line_eV": 4.02, "relaxation_energy_eV": 0.78, "mean_phonon_energy_meV": 56, "huang_rhys_factor": 13.9, "classical_barrier_to_nonradiative_capture_eV": 3.35, "emission_peak_if_radiative_eV": 3.24, "emission_width_at_300_K_eV": 0.55}}, "structure": {"cell": {"a": 8.124}, "sites": [["Ba", "8c", 0.25, 0.25, 0.25], ["Ti", "4a", 0, 0, 0], ["Sn", "4b", 0.5, 0.5, 0.5], ["O", "24e", 0.2441, 0, 0]], "relaxed_in": "r²SCAN", "starting_structure": "a calculated one from the Alexandria database"}, "ground_state": {"method": "r²SCAN", "program": "our DFT code", "energy_above_hull_meV_per_atom": 0, "magnetic_order": "none"}, "notes_on_the_results": {"notes": ["Aligned by the mean electrostatic potential, HSE06's valence-band top lies 0.78 eV below r²SCAN's, and its conduction-band bottom 0.34 eV above r²SCAN's, whose gap is 3.37 eV with the supercell's settings. These values leave out spin–orbit coupling, which hardly changes the ground state's gap. Unless it is said below, a deep level stays put while those edges move, so its depth changes by that edge's shift.", "At the level (0/−1) the hole is localised on a single O (one with 3 Ba, 1 K, 1 Sn and 1 Ti neighbours). Its energy is taken from the orbital that it empties, in the distorted cell with that orbital filled, since r²SCAN would spread it out, and moves with the valence-band top from r²SCAN to HSE06. It isn't known whether the defect can turn positive, since no starting structure put a second hole into the first one's distortion.", "At a charge of −1, it has 12 O at 2.91 Å, 4 Ti at 3.49 Å and 4 Sn at 3.49 Å, where Ba had 12 O at 2.87 Å, 4 Ti at 3.52 Å and 4 Sn at 3.52 Å. At a charge of 0 the defect has the localised hole. 60% of its orbital is on one O. The O's bond to Ti, of 1.96 Å, lengthens by 0.17 Å, its bond to Sn, of 2.07 Å, lengthens by 0.03 Å, its 3 bonds to Ba, of 2.85 Å, lengthen by between 0.01 and 0.09 Å, and its bond to K, of 2.91 Å, shortens by 0.01 Å.", "At a charge of +1 it or the atoms near it can rearrange, but the best such structure that was found misses being stable by 0.00 eV where it comes nearest: it has 12 O at 2.59 to 3.15 Å, where Ba had 12 O at 2.87 Å, and one O atom has moved 0.8 Å off its site, and two O have formed a bond of 1.54 Å.", "At a charge of 0 the defect can capture an electron from the conduction-band bottom, which frees 4.02 eV. The atoms then move, by 1.6 amu^½ Å in mass-weighted distance, and give 0.78 eV to phonons, so the emission peaks at 3.24 eV. Of that relaxation, 0.35 eV is the correction for the cell's size, mostly for the ions' polarisation beyond it. The motion and its forces are only those within the cell. By the forces that set off that motion, the phonons' mean energy is 56 meV, and so the Huang–Rhys factor is 14. That makes the band 0.49 eV wide at half its height in the cold, and 0.55 eV at 300 K. The two states' parabolas cross 3.4 eV up, which is the classical barrier to capture without light. Any error in HSE06's gap passes into these energies. Stiff modes rule the phonons' mean energy, so the Huang–Rhys factor is a lower bound. The electron is taken from its band's edge, though by this method it first traps itself in this crystal, by 0.59 eV, which would lower the zero-phonon line by as much. In our tests in GaN, this method's emission peaks were 0.15 to 0.9 eV too low.", "By this method a hole also traps itself in the perfect crystal, by 0.24 eV, so no more than the rest of its depth binds it to the defect.", "O₂ is taken as no richer than at 1000 K and 1 bar, and all else is at 0 K. With the Fermi level less than 2.35 eV below the conduction-band bottom its energy is below zero, so it would form until it had pushed the Fermi level back."]}, "run_times": {"this_property": ["Our DFT code, HSE06 single point (10 atoms, 4×4×4 k-mesh): 8 s on 16 vCPUs (AMD EPYC).", "Our DFT code, r²SCAN single point with band energies (10 atoms, 5×5×5 k-mesh, bands at 4 k-points): 8 s on 4 vCPUs (Intel Xeon).", "Our DFT code, r²SCAN DFPT Γ-point phonons, permittivity and Born charges with their ground state (10 atoms, 4×4×4 k-mesh, further k-points of its own for the field's response): 24 s on 4 vCPUs (AMD EPYC).", "pydefect, finite-size charge corrections, 14 runs: 1 to 3 s each on 4 vCPUs (AMD EPYC), summing to 23 s.", "Its runs, timed or not, include those on the perfect crystal, and any on an element, but not those behind its hull of competing phases."]}}